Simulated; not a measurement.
{"formula": "MgCd3Te4", "space_group": "Amm2", "property": "point defect", "of": {"defect": "Te on Cd's site", "site": ["Cd", "2a", 0, 0, 0.498]}, "method": {"name": "r²SCAN+rVV10 supercell at one k-point, searched from several starting structures in PBEsol, corrected for its size, and set against HSE06's band edges", "program": "VASP 6.6.1, with our DFT code for the band edges and the permittivity, and pydefect 0.10.1 for the correction", "known_error": "This sort of defect wasn't checked systematically, but donors' levels deeper than 0.1 eV were 0.4 eV from measured ones on average, and anion vacancies' 0.6 eV; formation energies were 0.5 eV off for Schottky and Frenkel pairs, nearly all in halides, and a like calculation of neutral oxygen vacancies was 0.8 eV off."}, "notes": ["The remaining notes are on the crystal's structure and ground state.", "The gap in r²SCAN+rVV10 is typically 20 to 30% too narrow, by our tests.", "With spin–orbit coupling a gap in r²SCAN+rVV10 is usually too narrow, so it needn't be nearer the real one than the gap without."], "caution": "Some of these results are doubtful; see the notes after them.", "structure": {"cell": {"a": 4.596, "b": 9.184, "c": 12.992}, "sites": [["Mg", "2a", 0, 0, 0], ["Cd", "2a", 0, 0, 0.498], ["Cd", "4e", 0.5, 0.2488, 0.249], ["Te", "2b", 0.5, 0, 0.1212], ["Te", "2b", 0.5, 0, 0.6239], ["Te", "4d", 0, 0.247, 0.8752]], "relaxed_in": "r²SCAN+rVV10", "starting_structure": "a calculated one, made by putting other elements into a structure from the Materials Project or the Crystallography Open Database and relaxing it with the learned potential PET-OMat"}, "values": {"host_band_gap_eV": 1.92, "stable_charges": [2, 1, 0, -1, -2], "transition_levels": [{"charges": "+2/+1", "above_valence_band_eV": 0.25, "below_conduction_band_eV": 1.67}, {"charges": "+1/0", "above_valence_band_eV": 0.55, "below_conduction_band_eV": 1.36}, {"charges": "0/-1", "above_valence_band_eV": 1.39, "below_conduction_band_eV": 0.53}, {"charges": "-1/-2", "above_valence_band_eV": 1.53, "below_conduction_band_eV": 0.38}], "formation_energy_with_fermi_level_at_valence_band_top_eV": {"+2": 0.83, "+1": 1.07, "0": 1.63, "-1": 3.01, "-2": 4.54}, "formation_energy_with_fermi_level_in_mid_gap_eV": 1.63, "growth_for_these_energies": {"favours_the_defect": "most", "chemical_potentials_from_elements_at_0_K_eV": {"Te": -0.09, "Cd": -0.94}, "in_equilibrium_with": ["solid CdTe from the Materials Project", "solid MgTe₂ from the Materials Project"]}, "opposite_growth": {"chemical_potentials_from_elements_at_0_K_eV": {"Te": -1.03, "Cd": 0.0}, "in_equilibrium_with": ["elemental Cd", "solid MgTe from the Materials Project"], "adds_to_formation_energy_eV": 1.89}, "unpaired_electrons": {"+2": 0, "+1": 1, "0": 0, "-1": 1, "-2": 0}, "capture_of_a_carrier": {"charge_before": 1, "captures": "electron", "zero_phonon_line_eV": 1.36, "relaxation_energy_eV": 0.48, "mean_phonon_energy_meV": 15, "huang_rhys_factor": 32.5, "classical_barrier_to_nonradiative_capture_eV": 0.41, "emission_peak_if_radiative_eV": 0.88, "emission_width_at_300_K_eV": 0.38}}, "ground_state": {"method": "r²SCAN+rVV10", "program": "our DFT code", "energy_above_hull_meV_per_atom": 2, "magnetic_order": "none"}, "notes_on_the_results": {"notes": ["Charges from +4 to −2 were calculated, in a supercell of 48 atoms whose images lie 12.2 Å apart. There, at one mean-value k-point, away from Γ, VASP relaxed 31 defect structures with PBEsol, and then, with r²SCAN+rVV10, the best at each charge that the defect held. A relaxation stops, often at its first step in the second functional, once it is predicted to gain under 4 meV more in the first or 8 meV in the second, and that gain is counted. One that runs out of steps may have up to 50 meV left. The size correction (after Kumagai and Oba) uses a static permittivity of 9.5. Of two sites it is on the one that is lowest at a charge of +4, by 0.00 eV in PBEsol. Its other charges were started only there, and on another site its levels may differ.", "Aligned by the mean electrostatic potential, HSE06's valence-band top lies 0.23 eV below r²SCAN+rVV10's, and its conduction-band bottom 0.16 eV above r²SCAN+rVV10's, whose gap is 1.52 eV with the supercell's settings. These values leave out spin–orbit coupling, which narrows the ground state's gap by 0.25 eV. Unless it is said below, a deep level stays put while those edges move, so its depth changes by that edge's shift.", "At a charge of +2, it has 4 Te at 2.93 to 2.99 Å, where Cd had 4 Te at 2.82 Å. At a charge of +1, with one unpaired electron and 83% of the atoms' spin on two Te, it has 4 Te at 2.92 to 3.37 Å, where Cd had 4 Te at 2.82 Å, and lies 0.6 Å off the site. At a charge of 0, it has 3 Te at 2.92 to 2.96 Å, where Cd had 4 Te at 2.82 Å (of which 1 Te is now 3.72 Å away), and lies 1.1 Å off the site. At a charge of −1, with one unpaired electron and 53% of the atoms' spin on one Te, it has 3 Te at 2.84 to 3.31 Å and 1 Mg at 2.97 Å, where Cd had 4 Te at 2.82 Å (of which 1 Te is now 3.81 Å away), and lies 1.5 Å off the site, and one Te atom has moved 1.1 Å away from the defect's site. At a charge of −2, it has 2 Te at 2.87 to 3.12 Å, 1 Mg at 2.88 Å and 1 Cd at 2.93 Å, where Cd had 4 Te at 2.82 Å (of which 2 Te are now 3.78 to 3.91 Å away), and lies 1.9 Å off the site, and one Te atom has moved 1.4 Å away from the defect's site.", "These energies put the crystal 2 meV per atom above its competing phases of other formulas, which is within the functional's error, so it is taken as level with them, which narrows the chemical potentials' range or fixes them.", "At a charge of +1 the defect can capture an electron from the conduction-band bottom, which frees 1.36 eV. The atoms then move, by 7.1 amu^½ Å in mass-weighted distance, and give 0.48 eV to phonons, so the emission peaks at 0.88 eV. Of that relaxation, 0.07 eV is the correction for the cell's size, mostly for the ions' polarisation beyond it. The motion and its forces are only those within the cell. By the forces that set off that motion, the phonons' mean energy is 15 meV, and so the Huang–Rhys factor is 32. That makes the band 0.20 eV wide at half its height in the cold, and 0.38 eV at 300 K. The two states' parabolas cross 0.41 eV up, which is the classical barrier to capture without light. Any error in HSE06's gap passes into these energies. Stiff modes rule the phonons' mean energy, so the Huang–Rhys factor is a lower bound. In our tests in GaN, this method's emission peaks were 0.15 to 0.9 eV too low.", "That near the valence-band top, and at so high a charge, (+2/+1) may not lie in the gap at all, given the error of the correction for the cell's size.", "The charge −1 is stable by only 0.07 eV, which is within this method's error, so it may not be stable at all. Places off the site weren't searched at a charge of +4, and so small an ion may lie lower at one. Only the nearest neighbours are listed, so longer bonds may be left out."]}, "run_times": {"this_property": ["Our DFT code, r²SCAN single point, 2 runs (8 atoms): 6 s (32 k-points) and 13 s (128 k-points) on 4 vCPUs (AMD EPYC).", "Our DFT code, r²SCAN single point with band energies, 3 runs (8 atoms): from 6 s (32 k-points, bands at 10 k-points) to 23 s (32 k-points, bands at 63 k-points) on 4 vCPUs, summing to 42 s.", "Our DFT code, HSE06 single point with band energies (8 atoms, 45 k-points, bands at 1 k-point): 48 s on 16 vCPUs (AMD EPYC).", "Our DFT code, r²SCAN DFPT Γ-point phonons, permittivity and Born charges with their ground state (8 atoms, 54 k-points, 250-point k-mesh for the density and further k-points of its own for the field's response): 3.9 min on 4 vCPUs (AMD EPYC 9R45).", "pydefect, finite-size charge corrections, 29 runs: 2 to 3 s each on 4 vCPUs, summing to 60 s.", "Its runs, timed or not, include those on the perfect crystal, and any on an element, but not those behind its hull of competing phases."]}}